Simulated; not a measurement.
{"formula": "V6W5Mn", "space_group": "Immm", "property": "magnetic moments under pressure", "method": {"name": "r²SCAN, from cells of slightly less and more volume with the shape and atoms relaxed, at 0 K", "program": "dft", "known_error": "In our tests of r²SCAN on three strongly magnetic metals, the net moment's fall with pressure was within 12% of the measured one in two of them, but three times too small in YFe₂, and in 29 crystals whose d ln m/d ln V was 1 or more, another meta-GGA found no magnetic order in half, and typically differed by a factor of two in the rest."}, "notes": ["The values leave out spin–orbit coupling.", "The remaining notes are on the crystal's structure and ground state.", "r²SCAN can give a metal moments that are too large, or that the real one lacks, and can choose the wrong order."], "structure": {"cell": {"a": 4.298, "b": 6.092, "c": 13.009}, "sites": [["V", "4g", 0, 0.25, 0], ["V", "8l", 0, 0.2504, 0.3334], ["W", "2b", 0, 0.5, 0.5], ["W", "4i", 0, 0, 0.1671], ["W", "4j", 0.5, 0, 0.3356], ["Mn", "2c", 0.5, 0.5, 0]], "relaxed_in": "r²SCAN", "starting_structure": "a calculated one from the Alexandria database"}, "values": {"log_moment_slope_with_log_volume": 4.33, "hydrostatic_bulk_modulus_GPa": 219}, "ground_state": {"method": "r²SCAN", "program": "dft", "energy_above_hull_meV_per_atom": 37, "magnetic_order": "antiferromagnetic"}, "notes_on_the_results": {"notes": ["With 2% less and more volume (steps of 0.02 in ln V), and the shape and atoms relaxed, in the same magnetic order, the pressure changes by +4.55 and −4.22 GPa, which is a bulk modulus of 219 GPa. Each 1% of volume changes a by 0.32%, b by 0.32% and c by 0.35%.", "The integral of the spin density's size, which is 0.55 μB per atom, changes by −9.15% when squeezed and by +8.16% when stretched, so d ln m/d ln V is 4.33."]}, "run_times": {"this_property": ["r²SCAN relaxation in a fixed cell, 8 runs (24 atoms, 270 k-points, spin-polarised): from 21 s (1 step) to 2.5 min (4 steps) on 16 vCPUs, summing to 11 min."]}}